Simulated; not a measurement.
{"formula": "YRh2Zn4", "space_group": "P4_2/mnm", "property": "orbital make-up of the electronic states", "method": {"name": "r²SCAN, with Löwdin's projections of the states", "program": "our DFT code", "known_error": "In our tests on 61 crystals, our DFT code and VASP agreed within 0.05 eV on a centre and 1 point on a share nine times in ten, but another choice of orbitals often changes a share by 10 to 60% of itself, and typically moves a centre by 0.1 eV, or by 0.3 for an early metal's d and 0.7 for a metal's p."}, "notes": ["Our DFT code projects the states on free atoms' orbitals, made orthogonal by Löwdin's method, and our own script averages over energy, so counts and shares are approximate.", "A shell's centre is the mean energy of the middle 80% of its filled states, over all its element's atoms, and its marks are the means around their 10% and 90% points. Its count includes its share of the bonds, so a formally empty shell has one too.", "In our tests against measurement (in arXiv:1505.05245 and arXiv:2007.11150), r²SCAN put the d states of Zn and Cd 1.6 to 3.2 eV too high.", "Energies are from the Fermi level, and states are counted down to −12 eV, or −17 for Y 4d and Zn 3d. A shell may have gaps between its marks, so its centre is a mean and needn't be a level. Weight in a distant band can pull a mark far out, and the centre too.", "Densities of states are of both spins, and are converged to about 5%, except beside narrow peaks and in dips. Those at the Fermi level are averaged over about 0.1 eV, so beside a steep edge they take in its tail.", "The d shell of Y is wide enough to take in part of the neighbours' states, so its weight in the filled states and at the Fermi level can be too high."], "caution": "Some of these results are doubtful; see the notes after them.", "values": {"filled_shells": {"Y 4d": {"electrons_per_atom": 2.1, "centre_eV": -2.71, "lower_mark_eV": -6.0, "upper_mark_eV": -0.5}, "Rh 4d": {"electrons_per_atom": 8.8, "centre_eV": -2.24, "lower_mark_eV": -4.3, "upper_mark_eV": -1.2}, "Zn 3d": {"electrons_per_atom": 10.0, "centre_eV": -7.36, "lower_mark_eV": -7.9, "upper_mark_eV": -6.9}}, "states_at_the_fermi_level_per_eV_per_atom": 0.43, "mean_states_per_eV_per_atom_in_ranges_from_the_fermi_level": {"−1.5 to 0 eV": 0.49, "−0.3 to 0 eV": 0.42, "0 to 0.3 eV": 0.38, "0 to 1.5 eV": 0.39}, "shares_at_the_fermi_level_percent": {"Rh 4d": 28, "Y 4d": 18, "Zn 3d": 2, "the rest": 52}, "states_at_the_fermi_level_per_eV_per_atom_of_its_element": {"Y 4d": 0.55, "Rh 4d": 0.42, "Zn 3d": 0.012}}, "structure": {"cell": {"a": 7.435, "c": 4.103}, "sites": [["Y", "2a", 0, 0, 0], ["Rh", "4f", 0.2852, 0.2852, 0], ["Zn", "8i", 0.145, 0.5978, 0]], "relaxed_in": "r²SCAN", "starting_structure": "a calculated one from the Alexandria database"}, "ground_state": {"method": "r²SCAN", "program": "our DFT code", "energy_above_hull_meV_per_atom": 38, "magnetic_order": "none"}, "notes_on_the_results": {"notes": ["Within 1.5 eV of the Fermi level the density of states, per eV and atom and averaged over about 0.1 eV, is highest (1.16) at the lower end of that range. Within 1.5 eV of the Fermi level it is lowest (0.31) at +1.40 eV.", "The rest of the states lies in shells that aren't named, such as most elements' outer s, or in no orbital, as between the atoms. At the Fermi level it is so large that the named shells are a poor description. Most metals' empty p shells aren't projected on, so their neighbours' counts and shares take in part of that weight."]}, "run_times": {"this_property": ["Our DFT code, r²SCAN single point with density of states (14 atoms, 225 k-points, 1,296-point k-mesh for the density of states): 26 s on 16 vCPUs (Intel Xeon)."]}}